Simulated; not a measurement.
{"formula": "Mg2SnN", "space_group": "R-3m", "property": "orbital make-up of the electronic states", "method": {"name": "r²SCAN, with Löwdin's projections of the states", "program": "our DFT code", "known_error": "In our tests on 61 crystals, our DFT code and VASP agreed within 0.05 eV on a centre and 1 point on a share nine times in ten, but another choice of orbitals often changes a share by 10 to 60% of itself, and typically moves a centre by 0.1 eV, or by 0.3 for an early metal's d and 0.7 for a metal's p."}, "notes": ["Our DFT code projects the states on free atoms' orbitals, made orthogonal by Löwdin's method, and our own script averages over energy, so counts and shares are approximate.", "A shell's centre is the mean energy of the middle 80% of its filled states, over all its element's atoms, and its marks are the means around their 10% and 90% points. Its count includes its share of the bonds, so a formally empty shell has one too.", "What a shell has below the lowest energy that is counted, as in the 2s bands of N, O and F, is left out, so its count can be short.", "Energies are from the Fermi level, and states are counted down to −12 eV, or −17 for Sn 5s. A shell may have gaps between its marks, so its centre is a mean and needn't be a level. Weight in a distant band can pull a mark far out, and the centre too.", "Densities of states are of both spins, and are converged to about 5%, except beside narrow peaks and in dips. Those at the Fermi level are averaged over about 0.1 eV, so beside a steep edge they take in its tail.", "The rest of the states lies in shells that aren't named, such as most elements' outer s, or in no orbital, as between the atoms. Most metals' empty p shells aren't projected on, so their neighbours' counts and shares take in part of that weight.", "These states are calculated without spin–orbit coupling, which would split Sn 5p."], "values": {"filled_shells": {"Sn 5s": {"electrons_per_atom": 1.7, "centre_eV": -6.74, "lower_mark_eV": -9.8, "upper_mark_eV": -2.2}, "Sn 5p": {"electrons_per_atom": 2.9, "centre_eV": -2.65, "lower_mark_eV": -7.4, "upper_mark_eV": -0.3}, "N 2p": {"electrons_per_atom": 5.1, "centre_eV": -2.45, "lower_mark_eV": -4.4, "upper_mark_eV": -1.0}}, "states_at_the_fermi_level_per_eV_per_atom": 0.24, "mean_states_per_eV_per_atom_in_ranges_from_the_fermi_level": {"−1.5 to 0 eV": 0.44, "−0.3 to 0 eV": 0.34, "0 to 0.3 eV": 0.21, "0 to 1.5 eV": 0.15}, "shares_at_the_fermi_level_percent": {"Sn 5p": 71, "N 2p": 13, "Sn 5s": 7, "the rest": 10}, "states_at_the_fermi_level_per_eV_per_atom_of_its_element": {"Sn 5s": 0.069, "Sn 5p": 0.68, "N 2p": 0.12}}, "structure": {"cell": {"a": 3.229, "c": 22.382}, "sites": [["Mg", "6c", 0, 0, 0.2121], ["Sn", "3a", 0, 0, 0], ["N", "3b", 0, 0, 0.5]], "relaxed_in": "r²SCAN", "starting_structure": "a calculated one from the Alexandria database"}, "ground_state": {"method": "r²SCAN", "program": "our DFT code", "energy_above_hull_meV_per_atom": 57, "magnetic_order": "none"}, "notes_on_the_results": {"notes": ["Within 1.5 eV of the Fermi level the density of states, per eV and atom and averaged over about 0.1 eV, is highest (0.67) at the lower end of that range. Within 1.5 eV of the Fermi level it is lowest (0.092) at +0.95 eV."]}, "run_times": {"this_property": ["Our DFT code, r²SCAN single point with density of states (4 atoms, 13×13×13 k-mesh, 24×24×24 k-mesh for the density of states): 14 s on 16 vCPUs (Intel Xeon)."]}}